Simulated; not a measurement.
{"formula": "Sc3PuS6", "space_group": "P2_1/m", "property": "orbital make-up of the electronic states", "method": {"name": "r²SCAN, with Löwdin's projections of the states", "program": "our DFT code", "known_error": "In our tests on 61 crystals, our DFT code and VASP agreed within 0.05 eV on a centre and 1 point on a share nine times in ten, but another choice of orbitals often changes a share by 10 to 60% of itself, and typically moves a centre by 0.1 eV, or by 0.3 for an early metal's d and 0.7 for a metal's p."}, "notes": ["Our DFT code projects the states on free atoms' orbitals, made orthogonal by Löwdin's method, and our own script averages over energy, so counts and shares are approximate.", "A shell's centre is the mean energy of the middle 80% of its filled states, over all its element's atoms, and its marks are the means around their 10% and 90% points. Its count includes its share of the bonds, so a formally empty shell has one too.", "In reality the 5f states of Pu are much changed by spin–orbit coupling and by correlation, which are left out, so their figures are only a rough guide.", "The shares of the highest filled and the lowest empty state are means over any states that are degenerate with them. Those within 0.3 eV can differ, since a flatter band nearby can outweigh that state.", "The rest of the states lies in shells that aren't named, such as most elements' outer s, or in no orbital, as between the atoms. Most metals' empty p shells aren't projected on, so their neighbours' counts and shares take in part of that weight.", "The d shells of Sc and Pu are wide enough to take in part of the neighbours' states, so their weight in the filled states can be too high.", "The remaining notes are on the crystal's structure and ground state.", "A partly filled 5f shell has several states in r²SCAN, and a calculation can end in one that is up to 0.1 eV per atom above the lowest, with another gap and another ranking of the magnetic orders.", "r²SCAN puts the filled 5f levels of plutonium too high and the empty ones too low, so the real gap may be much wider than r²SCAN's.", "The ground state's band edges weren't searched for again with spin–orbit coupling, so its gap with that may be too wide. The ground state's two gaps alone don't show whether spin–orbit coupling has inverted the bands.", "With spin–orbit coupling a gap in r²SCAN is usually too narrow, unless the bands are inverted, so it needn't be nearer the real one than the gap without.", "r²SCAN can choose the wrong magnetic order, or give one to a crystal that really has none."], "caution": "The crystal's structure or ground state is in some doubt; see the notes after the results.", "structure": {"cell": {"a": 10.652, "b": 3.788, "c": 10.824, "beta": 109.18}, "sites": [["Sc", "2e", 0.055, 0.25, 0.1633], ["Sc", "2e", 0.3411, 0.25, 0.9128], ["Sc", "2e", 0.8219, 0.25, 0.4992], ["Pu", "2e", 0.447, 0.25, 0.3041], ["S", "2e", 0.0237, 0.25, 0.387], ["S", "2e", 0.108, 0.25, 0.9421], ["S", "2e", 0.3753, 0.25, 0.5368], ["S", "2e", 0.581, 0.25, 0.9104], ["S", "2e", 0.7013, 0.25, 0.2482], ["S", "2e", 0.7715, 0.25, 0.7322]], "relaxed_in": "r²SCAN", "starting_structure": "a calculated one from the Alexandria database"}, "values": {"filled_shells": {"Sc 3d": {"electrons_per_atom": 1.6, "centre_eV": null, "lower_mark_eV": null, "upper_mark_eV": -1.6}, "Pu 6d": {"electrons_per_atom": 2.1, "centre_eV": null, "lower_mark_eV": null, "upper_mark_eV": -1.7}, "Pu 5f": {"electrons_per_atom": 5.3, "centre_eV": -0.84, "lower_mark_eV": -2.3, "upper_mark_eV": -0.1}, "S 3p": {"electrons_per_atom": 4.7, "centre_eV": -2.99, "lower_mark_eV": -4.6, "upper_mark_eV": -1.5}}, "shares_within_0.3_eV_of_the_valence_band_top_percent": {"Pu 5f": 85, "S 3p": 9, "Sc 3d": 3, "Pu 6d": 1, "the rest": 1}, "shares_within_0.3_eV_of_the_conduction_band_bottom_percent": {"Pu 5f": 84, "Sc 3d": 6, "S 3p": 6, "Pu 6d": 3, "the rest": 2}, "shares_of_the_highest_filled_state_percent": {"Pu 5f": 76, "S 3p": 19, "Sc 3d": 3, "Pu 6d": 1, "the rest": 1}, "shares_of_the_lowest_empty_state_percent": {"Sc 3d": 41, "Pu 6d": 21, "Pu 5f": 20, "S 3p": 14, "the rest": 5}}, "ground_state": {"method": "r²SCAN", "program": "our DFT code", "energy_above_hull_meV_per_atom": 16, "magnetic_order": "antiferromagnetic", "kind_of_order_is_decided_in_this_method": false}, "notes_on_the_results": {"notes": ["Part of Sc 3d lies far down, among the s bands, which pull its lower mark down to −9.6 eV, and can pull its centre too, which comes out at −3.37 eV, so neither is given as a value.", "Part of Pu 6d lies far down, among the s bands, which pull its lower mark down to −12.8 eV, and can pull its centre too, which comes out at −5.46 eV, so neither is given as a value.", "Energies are from the valence-band top, and states are counted down to −12 eV, or −17 for Sc 3d, Pu 6d and S 3p. A shell may have gaps between its marks, so its centre is a mean and needn't be a level. Weight in a distant band can pull a mark far out, and the centre too.", "The remaining notes are on the crystal's structure and ground state.", "The ground state's moments on plutonium are the spins alone, without the orbital moments that spin–orbit coupling brings. The real moments on plutonium, and their order, may be quite different, or they may vanish.", "The magnetic order is undecided, since the lowest states are too close to rank with confidence.", "The gap depends on the order: in r²SCAN and on the same k-points, another state, with a net moment of 5.0 μB per formula unit, has a gap that is 0.12 eV narrower."]}, "run_times": {"this_property": ["Our DFT code, r²SCAN single point with density of states (40 atoms, 72 k-points, 270-point k-mesh for the density of states, spin-polarised): 9.8 min on 32 vCPUs (Intel Xeon)."]}}